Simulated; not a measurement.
{"formula": "Ca2Zn2P3", "space_group": "C2/m", "property": "relaxed structure and formation energy", "method": {"name": "r²SCAN", "program": "dft", "known_error": "On compounds other than oxides and halides in our tests, it missed measured formation enthalpies by 0.06 eV per atom and volumes by 1.6% on average. Its competing phases and elements may have used one too. Put on one zero, their energies agreed within 0.13 meV per atom in nine of ten, but about one magnetic run in fifty ended in another state."}, "notes": ["A learned potential took the relaxation's first steps, and DFT finished it. No distortion of lower symmetry was looked for, except any that an order of spins or orbitals brings, so the crystal may be unstable against one.", "The hull is built from a list of measured and predicted phases of these elements, in the same method. Most of those were relaxed by a learned potential and then loosely by DFT, which in a few left the potential's cell as it was.", "A label such as Ca1 counts that element's sites, in the structure's order.", "The formation energy is relative to fcc Ca, hcp Zn and black P (measured enthalpies usually start from red P or else from white P, which lies higher).", "Our list of phases has no other structure of this formula, so none was compared."], "caution": "Some of these results are doubtful; see the notes after them.", "structure": {"cell": {"a": 15.193, "b": 4.037, "c": 11.211, "beta": 126.17}, "sites": [["Ca", "4i", 0.1105, 0, 0.4558], ["Ca", "4i", 0.2314, 0, 0.8328], ["Zn", "4i", 0.0904, 0, 0.1544], ["Zn", "4i", 0.4582, 0, 0.1863], ["P", "4i", 0.1159, 0, 0.9626], ["P", "4i", 0.3464, 0, 0.6977], ["P", "4i", 0.4259, 0, 0.3814]], "relaxed_in": "r²SCAN", "before_relaxation": {"source": "a calculated one, made by putting other elements into a structure from the Materials Project or the Crystallography Open Database and relaxing it with the learned potential PET-OMat", "space_group": "C2/m", "cell": {"a": 15.221, "b": 4.06, "c": 11.305, "beta": 126.28}, "sites": [["Ca", "4i", 0.1095, 0, 0.4547], ["Ca", "4i", 0.2312, 0, 0.8325], ["Zn", "4i", 0.0907, 0, 0.1553], ["Zn", "4i", 0.4577, 0, 0.186], ["P", "4i", 0.1169, 0, 0.9634], ["P", "4i", 0.345, 0, 0.6962], ["P", "4i", 0.4255, 0, 0.3816]]}}, "values": {"formation_energy_eV_per_atom": -0.96, "energy_above_hull_meV_per_atom": 14, "cohesive_energy_eV_per_atom": 3.43, "band_gap_eV": 0.6, "gap_is_direct": false, "least_direct_gap_eV": 0.64, "density_g_per_cm3": 3.64, "volume_Å3_per_atom": 19.82, "magnetic_order": "none", "dimensions_of_bonding": 3, "is_polar": false, "nearest_neighbours_Å": {"P–P": 2.25, "Zn–P": 2.4, "Ca–P": 2.87}, "neighbours": {"Ca1": "7 P at 2.95 to 3.14 Å", "Ca2": "6 P at 2.87 to 2.96 Å [CaP₆ octahedron, angles 86 to 93°]", "Zn1": "4 P (1 at 2.40, 2 at 2.42 and 1 at 2.59 Å) and 3 Zn (1 at 2.88 and 2 at 3.01 Å) [ZnP₄ tetrahedron, angles 103 to 114°]", "Zn2": "4 P (2 at 2.43, 1 at 2.44 and 1 at 2.51 Å) and 2 Zn at 3.01 Å [ZnP₄ tetrahedron]", "P1": "4 Zn (1 at 2.40, 2 at 2.43 and 1 at 2.59 Å) and 3 Ca (1 at 2.87 and 2 at 2.90 Å)", "P2": "3 Zn (2 at 2.42 and 1 at 2.44 Å) and 4 Ca (1 at 2.91, 1 at 2.95 and 2 at 2.97 Å)", "P3": "1 P at 2.25 Å, 1 Zn at 2.51 Å (P–P–Zn 117°) and 6 Ca (2 at 2.96, 2 at 2.98 and 2 at 3.14 Å)"}, "shortest_distances_of_other_pairs_Å": {"Ca–Zn": 3.21, "Ca–Ca": 3.47}, "lowest_mixture_of_other_formulas": [{"formula": "CaZn2P2", "space_group": "P-3m1", "share_of_atoms": 0.561, "formation_energy_eV_per_atom": -0.847, "structure_is_from": "the Materials Project"}, {"formula": "Ca2ZnP2", "space_group": "Cmc2_1", "share_of_atoms": 0.306, "formation_energy_eV_per_atom": -1.159, "structure_is_by_analogy": true}, {"formula": "Ca5P8", "space_group": "C2/m", "share_of_atoms": 0.133, "formation_energy_eV_per_atom": -1.081, "structure_is_from": "the Materials Project"}], "energy_above_that_mixture_meV_per_atom": 14}, "notes_on_the_results": {"notes": ["With a gap as narrow as this crystal's, r²SCAN can put the wrong valley lowest, as it does in Ge.", "Through its 7 P, Ca1 shares faces with 4 Ca, edges with 5 Ca and 3 Zn, and corners with 6 Ca and 7 Zn. Through its 6 P, Ca2 shares a face with 1 Ca, edges with 5 Ca and 5 Zn, and corners with 6 Ca (Ca–P–Ca 127 to 145°) and 7 Zn. Through its 4 P, Zn1 shares edges with 3 Ca and 3 Zn, and corners with 8 Ca and 4 Zn (Zn–P–Zn 111 to 113°). Through its 4 P, Zn2 shares edges with 5 Ca and 2 Zn, and corners with 6 Ca and 4 Zn (Zn–P–Zn 111 to 112°).", "The relaxed crystal is itself among the listed phases, one from Alexandria.", "No moments survive from a start with parallel spins.", "The band gap is indirect, from the zone-boundary point k = (1, 0, 0) to a point near k = (0.64, 0, −0.07). At their nearest, the two edges' k-points lie 0.22 Å⁻¹ apart. The least direct gap lies at a point near k = (0.71, 0, 0). Here k is in the reciprocal axes of the conventional cell.", "At its size, the gap in r²SCAN is typically 20 to 40% too narrow, by our tests, and can be under half the real one."]}, "run_times": {"relaxation_and_ground_state": ["The learned potential PET-MAD, first guess at the structure, which DFT may not use (14 atoms): 10 s on 4 vCPUs (Intel Xeon).", "r²SCAN single point, 2 runs (14 atoms): 20 s (144 k-points) and 26 s (40 k-points, spin-polarised) on 4 vCPUs (AMD EPYC).", "r²SCAN single point (14 atoms, 160 k-points): 6 s on 16 vCPUs (AMD EPYC).", "r²SCAN relaxation (14 atoms, 81 k-points, 5 steps): 11 s on 16 vCPUs (AMD EPYC).", "r²SCAN single point with band energies (14 atoms, 80 k-points, bands at 148 k-points): 14 s on 16 vCPUs (AMD EPYC).", "r²SCAN single point with band energies, 2 runs (14 atoms, 80 k-points): 19 s (bands at 26 k-points) and 24 s (bands at 10 k-points) on 4 vCPUs (AMD EPYC).", "Together these used 15 vCPU-minutes."]}}